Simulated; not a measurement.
{"formula": "AgBiFe2O6(O2)", "space_group": "P1", "property": "surface energy and band edges", "of": {"face": "(-1 1 2)", "terminations": ["O, with FeO3 at 0.28 Å, FeO3 at 0.51 Å, O at 0.78 Å and Bi at 1.12 Å beneath it as cut", "Ag, with Bi at 1.01 Å beneath it as cut"]}, "method": {"name": "r²SCAN on a slab", "program": "dft"}, "notes": ["The cut breaks 6.1 Fe–O (1.87 to 2.35 Å), 4.6 Ag–O (2.27 to 2.34 Å) and 3.1 Bi–O (2.14 Å) bonds per nm², besides 3.1 Ag–O (2.93 Å) and 1.5 Bi–O (3.03 Å) contacts, for the two new faces together.", "The slab's two sides differ, so its energy and stress are their means, and any pair of numbers is in the order of the terminations.", "The slab is bare and stoichiometric. A learned potential (PET-OMat) chose its cut and starting positions, from which r²SCAN relaxed it, with its middle held.", "The values leave out spin–orbit coupling.", "The remaining notes are on the crystal's structure and ground state.", "r²SCAN can choose the wrong magnetic order, or give one to a crystal that really has none."], "caution": "Some of these results are doubtful; see the notes after them.", "structure": {"cell": {"a": 4.949, "b": 5.534, "c": 6.195, "alpha": 66.86, "beta": 77.48, "gamma": 86.31}, "sites": [["Ag", "1a", 0, 0, 0], ["Bi", "1a", 0.6567, 0.1891, 0.4503], ["Fe", "1a", 0.101, 0.6838, 0.5975], ["Fe", "1a", 0.5515, 0.5328, 0.8512], ["O", "1a", 0.0246, -0.0121, 0.3723], ["O", "1a", 0.2505, 0.6357, 0.1509], ["O", "1a", 0.2719, 0.3864, 0.7956], ["O", "1a", 0.3644, 0.6327, 0.3226], ["O", "1a", 0.3889, 0.837, 0.656], ["O", "1a", 0.6238, 0.2442, 0.095], ["O", "1a", 0.8383, 0.7452, 0.8366], ["O", "1a", 0.8449, 0.4851, 0.5931]], "relaxed_in": "r²SCAN", "starting_structure": "a calculated one from the Alexandria database", "slab": {"atoms": 96, "thickness_A": 18.6, "surface_cell": {"a": 7.66, "b": 8.74, "gamma": 77.9}}}, "values": {"mean_surface_energy_J_per_m2": null, "ionisation_energy_eV": null, "electron_affinity_eV": null}, "ground_state": {"method": "r²SCAN", "program": "dft", "energy_above_hull_meV_per_atom": 91, "magnetic_order": "ferrimagnetic"}, "notes_on_the_results": {"notes": ["The slab, or the cell that it's set against, may not have kept the crystal's state of spins and orbitals. More than 3.5 Å below the face, neighbouring atoms move 0.5 Å against each other as the slab relaxes, so it may no longer be a piece of this crystal. So its figures are unreliable, and none is given as a value.", "In r²SCAN+U (U = 2.5 eV on Fe) the crystal has a gap of 0.27 eV. Here it's relaxed and cut without the U, which our slabs keep only for closed shells, or for magnets with a clear gap. The slab's d or f electrons may still have settled in other orbitals than the crystal's, which isn't checked directly.", "The remaining notes are on the crystal's structure and ground state.", "The crystal's relaxation moved far from the starting structure.", "Started from a learned potential's guess instead, DFT relaxes the crystal into another form, with space group P1 and 12.19 Å³ per atom, which is 6 meV per atom lower, and which the energy above the hull doesn't count.", "Without a U, the gap in r²SCAN of a compound with moments on an open d shell can be several times too narrow."], "on_the_method": {"known_error": "None applies, since it gives no value."}}, "run_times": {"this_property": ["The learned potential PET-OMat, first guess at the structure, which DFT may not use (12 atoms): 11 s on 4 vCPUs (Intel Xeon).", "The learned potential PET-OMat, screening and relaxations of candidate slabs, 5 runs (at most 96 atoms): from 92 s (1 face) to 5.9 min (13 faces) on 16 vCPUs, summing to 15 min.", "r²SCAN single point, 46 runs (spin-polarised): from 12 s (12 atoms, 200 k-points) to 45 min (120 atoms, 40 k-points, cell with vacuum) on 16 vCPUs, summing to 4.6 h.", "r²SCAN relaxation in a fixed cell, 14 runs (spin-polarised, cell with vacuum): from 2.1 min (36 atoms, 16 k-points, 14 steps) to 15 min (120 atoms, 8 k-points, 18 steps) on 16 vCPUs, summing to 86 min.", "r²SCAN relaxation in a fixed cell (120 atoms, 24 k-points, spin-polarised, cell with vacuum, 7 steps): 8.2 min on 32 vCPUs (AMD EPYC).", "r²SCAN single point with band energies, 6 runs (spin-polarised): from 12 s (12 atoms, 140 k-points, bands at 1 k-point) to 31 min (120 atoms, 40 k-points, bands at 17 k-points, cell with vacuum) on 16 vCPUs, summing to 58 min.", "r²SCAN single point with band energies (12 atoms, 48 k-points, bands at 1 k-point, spin-polarised): 28 s on 4 vCPUs (Intel Xeon).", "HSE06 single point with band energies (12 atoms, 48 k-points, bands at 6 k-points, spin-polarised): 29 s on 16 vCPUs (AMD EPYC).", "HSE06 single point, 4 runs (spin-polarised, cell with vacuum): from 2.9 min (36 atoms, 12 k-points) to 24 min (72 atoms, 6 k-points) on 16 vCPUs, summing to 41 min.", "Together these used 132 vCPU-hours.", "These runs were for 9 cuts of its faces together."]}}